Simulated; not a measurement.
{"formula": "LuCoH3", "space_group": "Cmcm", "property": "magnetic ground state among collinear orders", "method": {"name": "r²SCAN", "program": "dft", "known_error": "On insulators without a U in our tests, it told rightly whether a magnet has a net moment or is an antiferromagnet in 124 of 135, missed measured ordered moments by 0.4 μB on average, and gave an order to 9 of 22 that really have none. Its competing phases and elements may have used any of our builds. Put on one zero, their energies agreed within 0.13 meV per atom in nine of ten, but about one magnetic run in fifty ended in another state."}, "notes": ["The moments are spins alone, and a site's is that within a sphere whose radius is about 0.4 of its atom's shortest bond.", "r²SCAN puts the magnetic metals Cr, Fe and Co too low in energy beside many of their compounds, so this crystal's energy above the hull may be too high."], "caution": "Some of these results are doubtful; see the notes after them.", "values": {"magnetic_order": "antiferromagnetic", "kind_of_order_is_decided_in_this_method": true, "net_moment_μB_per_formula_unit": 0.0, "site_moments_μB": {"Co": [0.98, -0.98]}, "list_of_orders": [{"order": "the ground state's order (spins opposed in all of the Co–Co pairs at 2.90 Å, all at 3.49 Å, half at 4.65 Å, all at 5.72 Å and half at 5.75 Å)", "energy_meV_per_magnetic_atom": -57}, {"order": "spins opposed in half of the Co–Co pairs at 2.90 Å, all at 3.49 Å, half at 4.65 Å, none at 5.72 Å and half at 5.75 Å", "energy_meV_per_magnetic_atom": -25}, {"order": "spins opposed in half of the Co–Co pairs at 2.90 Å, none at 3.49 Å, half at 4.65 Å, all at 5.72 Å and all at 5.75 Å", "energy_meV_per_magnetic_atom": -2.8}, {"order": "parallel spins", "energy_meV_per_magnetic_atom": 0}]}, "structure": {"cell": {"a": 3.604, "b": 10.802, "c": 4.428}, "sites": [["Lu", "4c", 0, 0.1301, 0.25], ["Co", "4c", 0, 0.4186, 0.25], ["H", "4c", 0, 0.9222, 0.25], ["H", "8f", 0, 0.3149, 0.0012]], "relaxed_in": "r²SCAN", "starting_structure": "a calculated one, made by putting other elements into a structure from the Materials Project or the Crystallography Open Database and relaxing it with the learned potential PET-OMat"}, "ground_state": {"method": "r²SCAN", "program": "dft", "energy_above_hull_meV_per_atom": 15}, "notes_on_the_results": {"notes": ["By their coarse meshes of k-points, the list's energies can be several meV off.", "Spins are opposed in all of the Co–Co pairs at 2.83 Å and in all at 3.60 Å. The spins form alternating (112) layers, 1.9 Å apart.", "This is the lowest state found from ten collinear starts. The list's distances and energies, per Co, are from rougher runs with fewer k-points, on the structure relaxed from parallel spins. With the two compared states relaxed and with the full k-points, this state lies 108 meV per Co below parallel spins. The list leaves out further states, from +0.4 up. In the list, the states at −25, −2.8 and 0 are metals.", "Calculated moments can open a gap as narrow as this crystal's in one that is really a metal, as r²SCAN's do in TaSe₂, though a real gap may also be wider."]}}